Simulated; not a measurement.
{"formula": "CaO2", "space_group": "C2/c", "property": "point defect", "of": {"defect": "O vacancy"}, "method": {"name": "HSE06 supercell at one k-point, with the atoms held where r²SCAN left them after a search in PBEsol, and corrected for its size", "program": "VASP 6.6.1, with our DFT code for the band gap and the permittivities, and pydefect 0.10.1 for the correction", "known_error": "Seven anion vacancies' levels were 0.5 eV from measured ones on average."}, "notes": ["Charges from +2 to −4 were calculated, in a supercell of 72 atoms whose images lie 10.4 Å apart. There, at one mean-value k-point, away from Γ, VASP relaxed twelve defect structures with PBEsol, and then, with r²SCAN, the best at each charge that the defect held. A relaxation stops, often at its first step in the second functional, once it is predicted to gain under 4 meV more in the first or 8 meV in the second, and that gain is counted. One that runs out of steps may have up to 50 meV left. The size correction (after Kumagai and Oba) uses a static permittivity of 8.0 to 10.2 by axis.", "The remaining notes are on the crystal's structure and ground state.", "The gap in r²SCAN is typically 20 to 30% too narrow, by our tests."], "caution": "Some of these results are doubtful; see the notes after them.", "structure": {"cell": {"a": 7.085, "b": 3.557, "c": 6.691, "beta": 118.87}, "sites": [["Ca", "4e", 0, 0.1578, 0.25], ["O", "8f", 0.1662, 0.3433, 0.0197]], "relaxed_in": "r²SCAN", "starting_structure": "a calculated one from the Open Quantum Materials Database"}, "values": {"host_band_gap_eV": 5.3, "stable_charges": null, "transition_levels": [{"charges": "0/-2", "above_valence_band_eV": null, "below_conduction_band_eV": null}, {"charges": "-2/-4", "above_valence_band_eV": null, "below_conduction_band_eV": null}]}, "ground_state": {"method": "r²SCAN", "program": "our DFT code", "energy_above_hull_meV_per_atom": 0, "magnetic_order": "none"}, "notes_on_the_results": {"notes": ["VASP then ran HSE06 on five of the defect's structures and on the perfect cell, with the atoms held. Those are the states that were stable in r²SCAN or might become so, and the hybrid hasn't tested any other charge. The valence-band top is the perfect cell's highest level, moved by r²SCAN's step from its k-point to the true top, and the gap of 5.3 eV is HSE06's by our DFT code.", "The study in r²SCAN has these doubts. At a charge of −2, but for the move of the conduction-band bottom to HSE06's, electrons are bound hardly more deeply than in the perfect crystal, if at all, and may lie on the host. So that charge isn't counted. At a charge of −4, but for the move of the conduction-band bottom to HSE06's, electrons are bound hardly more deeply than in the perfect crystal, if at all, and may lie on the host. So that charge isn't counted. Whether a charge more negative than 0 is stable isn't known, since that turns on an energy that this method can't give. The hybrid ran only on its structures, so a level beside a charge of −2 and −4 isn't settled here either.", "As the Fermi level rises through the gap, the defect's charge seems to go from 0 to −2, then −4. (0/−2) isn't settled, and came out 2.46 eV above the valence-band top and 2.85 eV below the conduction-band bottom. It takes more than one electron at once (negative U), and there the charge −1 lies 0.22 eV higher. (−2/−4) isn't settled, and came out 3.16 eV above the valence-band top and 2.14 eV below the conduction-band bottom. It takes more than one electron at once (negative U), and there the charge −3 lies 0.55 eV higher. No positive state was found to be stable in the gap.", "Counting from the valence-band top, the study from r²SCAN's energies, in the same gap, has (0/−2) at 2.25 eV; (−2/−4) at 2.95 eV. Not all of that study's levels are settled.", "At a charge of 0, its nearest O (at first 1.49 Å away) moves about 0.5 Å inwards. At a charge of −2, its nearest O (at first 1.49 Å away) moves about 0.15 Å inwards, and two O have formed a bond of 1.54 Å. At a charge of −4, its nearest O (at first 1.49 Å away) moves about 0.2 Å inwards, and 6 atoms have between them formed 3 O–O bonds of 1.52 to 1.54 Å.", "At a charge of −4, HSE06 leaves a force of 1.7 eV/Å, net of any in the perfect cell, on an atom, so that state might gain up to some tenths of an eV by relaxing.", "HSE06 often makes so wide a gap too narrow, by a few tenths of an eV or, in the widest, by over 2 eV, so levels may lie further from one edge or both than is given, and one just inside the true gap may be missed."]}, "run_times": {"this_property": ["Our DFT code, r²SCAN single point (6 atoms, 144 k-points): 5 s on 4 vCPUs (AMD EPYC).", "Our DFT code, HSE06 single point with band energies (6 atoms, 81 k-points, bands at 5 k-points): 21 s on 16 vCPUs (AMD EPYC).", "Our DFT code, r²SCAN single point with band energies (6 atoms, 256 k-points, bands at 4 k-points): 7 s on 4 vCPUs (AMD EPYC).", "Our DFT code, r²SCAN DFPT Γ-point phonons, permittivity and Born charges with their ground state (6 atoms, 144 k-points, further k-points of its own for the field's response): 11 s on 16 vCPUs (AMD EPYC).", "pydefect, finite-size charge corrections, 19 runs: 2 to 3 s each on 4 vCPUs (AMD EPYC), summing to 43 s.", "Its runs, timed or not, include those on the perfect crystal, and the semilocal search for the defect's structures."]}}